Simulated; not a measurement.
{"step": "Si2H6* → SiH3SiH2* + H*", "covered_by": "N(CH3)2*, 5 in the cell, or 3.7 a nm²", "face": "C54-TiSi₂(111)", "about": "Part of a network of reactions for the thermal atomic layer deposition of TiSi2 on itself. The slab was cut from the crystal at rev-vdW-DF2's lattice (a = 4.805, b = 8.267, c = 8.541 Å), and is 6.9 Å thick, with its lowest 42% of atoms held and Si outermost. In rev-vdW-DF2 it had the lowest surface energy of 26 endings of 9 low-index faces that aren't polar, each in its smallest cell, at chemical potentials midway between those of the film's equilibria with its two neighbouring solids. In rev-vdW-DF2's tests of this slab with Cl, CO and an adatom, a finer k-mesh than the energies' moved an energy of adsorption by up to 0.01 eV (1.1%), a wider cell (where the site was the same) by 0.006 eV (0.5%), and more held layers by 0.04 eV (3.5%), where the percentages are of those energies' mean size. The film is taken to be this form of the crystal, though it may grow in another, or be amorphous.", "method": "Plane-wave PAW DFT in our DFT code. rev-vdW-DF2 made the structures and vibrations, from starts that learned potentials proposed, and r²SCAN+rVV10, optB88-vdW and RPBE are single points on those structures. optB88-vdW is close kin to rev-vdW-DF2, so their agreement shows little. RPBE has no dispersion, so it binds large fragments too weakly, to the slab and to each other. A star marks what is adsorbed. Energies are electronic, with no zero-point energy unless they say so. PET-MAD ran with D3 dispersion. The slab is Ti24Si48, with its lowest 30 atoms held, in a cell of 1.36 nm² by 27.5 Å, with a dipole correction. Its k-mesh is 2×2 shifted for structures and 3×3 for energies, which are extrapolated from a Gaussian smearing of 0.2 eV. Each energy had a search for lower electronic states. rev-vdW-DF2's also tested for a magnet, and the other methods have spin only where it found one. In a bond or a structure the slab's atoms are marked (s) and the layer's (l), and z is from the slab's highest atom under the layer alone. Atoms count as bonded within 1.22 times the sum of their covalent radii plus 0.1 Å, and hollows of different stacking aren't told apart. Wavenumbers are with the slab held still, so by the reduced mass the stretch of a bond to one of its atoms is too low, by up to about half where that atom is much the lighter. The layer is held still too, so the stretch of a heavy atom's bond to one of its light atoms can be several times too low. The layer's copies are spectators, and whatever the equation names is added to them. Every structure has that same count, which stay whole on the slab but are arranged anew, and its energy is taken against the layer alone, as its own search arranged it, which needn't be the lowest way. What is added can squeeze the spectators into the rest of a small cell, which can cost more than on a wide face at this coverage. Only a metal atom that is added, bare or in a complex, may bond to spectators, and not if one of its ligands is their like. Any other bond to one counts as another species, and so as another step. Whether such a layer would form, or last at a process's temperature, isn't tested here. Each reactant and product is at its lowest found, in a cell of its own with the whole layer. But Si2H6* was sought by landing the free molecule, so a lower form may lie behind a barrier. A path may pass through such a form, and the values still count from the given one.", "the_layer_alone_in_rev-vdW-DF2": {"copies_by_their_bonds": {"N to 1 Si and 1 Ti": 3, "N to 1 Si": 2}}, "search": "The learned potential PET-MAD began 18 scans and 40 guesses with the bonds half made, tried tops in 96 further arrangements of the spectators, and refined the lowest. DFT tried 2 of its lowest paths, and a lower one may exist. Moves between sites, of the spectators too, are taken to be faster than the step.", "known_errors": ["Against 15 barriers of small molecules on Ru, Rh, Ir and NiAl, derived from measurements (three are those of functionals that match molecular beams, one of them RPBE), the mean absolute error was 0.41 eV (46% of the mean size) in rev-vdW-DF2, 0.50 (55%) in r²SCAN+rVV10, 0.35 (39%) in optB88-vdW and 0.16 (18%) in RPBE. On average rev-vdW-DF2 put the 7 from the gas 0.56 eV (77%) too low, the 5 splittings on the surface 0.29 eV (31%) too low and the 3 recombinations 0.28 eV (22%) too high. In rev-vdW-DF2, 29 differences between them of over 0.2 eV (0.87 on average) were 58% off, and 86% had the right sign. So rev-vdW-DF2 missed our pass mark (0.2 eV and 25%, with differences under 50% off and 85% right in sign). RPBE met it. Trends between faces are barely tested. No measured case had a halogen, a precursor or a large ligand, or was on Mo or a silicide.", "That check is of clean faces. Among spectators only two values were checked, water's binding among O on Ru and CO's barrier to burning among O on Rh (with 0.44 of a layer, against the measured 0.5), and the mean absolute error was 0.18 eV (20% of the mean size) in rev-vdW-DF2, 0.33 (37%) in r²SCAN+rVV10, 0.18 (21%) in optB88-vdW and 0.27 (30%) in RPBE. These are too few for a pass.", "A lower arrangement may exist. A fragment that is no step's reactant has seldom had such a start.", "Of 161 random states and tops on covered faces, a search twice as long from another seed found one lower by over 0.1 eV for 29 (18%), by 1.12 eV at most, and only a higher one for 25. It found one for 1 of the 2 that had none.", "In 14 random cases with no spin in the narrower cells, VASP's r²SCAN+rVV10 gave the saddles' heights over their two ends within 0.008 eV of this program's on average (1.0% of their mean size), and 0.04 eV at worst."], "outcome": "On the lowest proposed path DFT found no saddle, and its start relaxed straight to the products. The top is no stationary point: DFT relaxed it with its reacting coordinates held where PET-MAD's path was highest, and with springs on any other bond within the adsorbate that was about to part.", "top_above_the_reactants_eV": {"covered": {"r²SCAN+rVV10": 0.84, "optB88-vdW": 1.08, "RPBE": 1.81}, "clean": {"rev-vdW-DF2": 0.05, "r²SCAN+rVV10": 0.05, "optB88-vdW": 0.04, "RPBE": 0.0}}, "top_above_the_free_molecule_eV": {"covered": {"r²SCAN+rVV10": 0.52, "optB88-vdW": 0.64, "RPBE": 2.0, "signs": "agree"}, "clean": {"rev-vdW-DF2": -0.53, "r²SCAN+rVV10": -0.56, "optB88-vdW": -0.48, "RPBE": 0.22}}, "top_above_the_products_eV": {"covered": {"r²SCAN+rVV10": 1.25, "optB88-vdW": 1.31, "RPBE": 1.37}, "clean": {"rev-vdW-DF2": 0.38, "r²SCAN+rVV10": 0.41, "optB88-vdW": 0.38, "RPBE": 0.34}}, "reaction_energy_eV": {"covered": {"rev-vdW-DF2": -0.35, "r²SCAN+rVV10": -0.41, "optB88-vdW": -0.23, "RPBE": 0.44, "range": "0.85 eV, 238% of their mean size (0.18 eV without RPBE)", "signs": "differ, but only by RPBE's"}, "clean": {"rev-vdW-DF2": -0.33, "r²SCAN+rVV10": -0.36, "optB88-vdW": -0.34, "RPBE": -0.34}}, "rates": {"about": "By transition-state theory, at kT/h over the highest in free energy of the top and the two sides, with no tunnelling, diffusion or count of equivalent paths. Where two fragments meet, a constant is per site, and is to be multiplied by both coverages. The adsorbate's atoms vibrate harmonically on a rigid slab, with imaginary modes and those under 50 cm⁻¹ raised to that, which understates the entropy of what is loosely bound. They leave out the layer's own vibrations and the entropy of its arrangements.", "°C": [200, 300, 400], "forward": {"rev-vdW-DF2_zero_point_change_to_the_top_eV": -0.08, "rev-vdW-DF2_prefactor_over_the_top_at_300_°C_per_s": "1.4e+10", "log10_rate_constant_per_s": {"rev-vdW-DF2": [3.1, 4.3, 5.1], "r²SCAN+rVV10": [2.2, 3.5, 4.5], "optB88-vdW": [-0.4, 1.4, 2.6], "RPBE": [-8.2, -5.1, -2.8], "range": [11.3, 9.4, 7.9], "range_without_RPBE": [3.5, 2.9, 2.5]}}, "backward": {"rev-vdW-DF2_zero_point_change_to_the_top_eV": -0.07, "rev-vdW-DF2_prefactor_over_the_top_at_300_°C_per_s": "1.1e+12", "log10_rate_constant_per_s": {"rev-vdW-DF2": [3.0, 4.4], "r²SCAN+rVV10": [-0.5, 1.7, 3.3], "optB88-vdW": [-1.2, 1.2, 2.8], "RPBE": [-1.8, 0.6, 2.3], "range_without_RPBE": [2.3, 1.8, 1.6]}}, "from_the_gas": {"about": "Of an ideal gas that is trapped at every collision, and then either leaves or takes this step, on 15 sites a nm². It assumes a free way to where the path begins, which may be a ready hole in the layer, so the real chance may be orders of magnitude lower.", "collisions_per_site_and_s_at_10_Pa": [10000.0, 9300.0, 8600.0], "log10_chance_per_collision_if_the_way_in_is_free": {"rev-vdW-DF2": [-9.1, -8.3, -7.7], "r²SCAN+rVV10": [-10.1, -9.2, -8.5], "optB88-vdW": [-11.3, -10.2, -9.3], "RPBE": [-25.9, -22.2, -19.5], "range": [16.8, 13.9, 11.8], "range_without_RPBE": [2.2, 1.9, 1.6]}}}, "in_rev-vdW-DF2": {"apart": {"Si2H6*": "it lies clear of the slab", "H*": "H to 1 Si and 1 Ti", "SiH3SiH2*": "Si to 1 Si and 1 Ti; H to 1 Ti"}, "along_the_path": {"top": {"eV_against_the_top_on_the_structures_mesh": 0.0, "parting_Si1–H2_Å": 1.93, "bonded": "Si to 2 Si and 2 Ti; H to 1 Ti (×3); Si to 1 Si and 1 Ti"}, "after": {"eV_against_the_top_on_the_structures_mesh": -0.2, "parting_Si1–H2_Å": 2.83, "bonded": "Si to 2 Si and 2 Ti; H to 1 Si and 1 Ti; H to 1 Ti (×2); Si to 1 Si and 1 Ti"}}, "at_the_top": {"bonds_to_the_slab_Å": {"Si1–Ti(s)": [2.54, 2.76], "Si1–Si(s)": [2.65, 2.69], "H2–Ti(s)": [1.8], "H4–Ti(s)": [1.88], "Si5–Si(s)": [2.8], "Si5–Ti(s)": [2.92], "H6–Ti(s)": [1.92]}, "own_bonds_Å": {"Si1–H3": 1.52, "Si1–H4": 1.59, "Si1–Si5": 2.41, "Si5–H6": 1.59, "Si5–H7": 1.5, "Si5–H8": 1.51}, "bader_charge_e": -0.93, "bader_charges_e": {"Si1": 1.09, "H3": -0.62, "H4": -0.65, "Si5": 1.6, "H6": -0.64, "H7": -0.65, "H8": -0.65}, "work_function_eV": {"the_layer_alone": 3.29, "with_it": 3.53}, "wavenumbers_cm-1": "336i 126 150 169 222 260 357 388 401 535 573 608 635 728 751 893 1108 1155 1526 1574 1601 1977 2017 2123", "to_the_nearest_spectators_Å": ["H7–H(l) 2.32", "H3–H(l) 2.47", "Si1–H(l) 2.82"], "structure_Å": "Si1 0.00 0.00 0.53; H2 1.92 -0.20 0.62; H3 -0.56 -0.79 1.70; H4 -1.44 0.19 -0.13; Si5 -0.31 2.22 1.43; H6 -0.81 3.57 0.74; H7 0.84 2.80 2.19; H8 -1.41 2.08 2.46; Ti(s) -1.12 0.26 -1.98; Ti(s) 1.84 -0.53 -1.15; Si(s) 0.95 1.90 -1.06; Si(s) 0.46 -2.59 0.00; Ti(s) -1.10 3.36 -1.15; H(l) 1.46 5.00 2.60; H(l) -2.96 -1.22 2.09; H(l) 1.98 0.31 2.51"}}, "notes": ["Si2H6* is bound differently on the clean face (Si to 1 Si and 1 Ti; H to 1 Si and 1 Ti), so the two faces' values are of unlike states.", "In RPBE the reactant lies above the free molecule at this structure, so barriers and rates from that state mean little there."], "doubts": ["Some of these results are doubtful; see the notes after them."], "notes_on_the_results": {"doubts": ["In rev-vdW-DF2 1 of 5 starts of Si2H6* didn't stay as they were. The lowest of those became SiH3SiH2* + H*, 0.63 eV above the given state, which may be short-lived.", "On PET-MAD 12 of 56 starts of Si2H6* broke up, so it may split where it reaches the slab, as most of those starts put it in a ready hole in the layer. Its state is only the lowest that stayed whole.", "In rev-vdW-DF2 2 of 5 starts of Si2H6* on the clean face didn't stay as they were. The lowest of those became SiH3SiH2* + H*, 0.02 eV below the given state, which may be short-lived."]}, "run_times": ["a search for a fragment's layers with the learned potential PET-MAD (180 atoms): 5,243 s on 16 vCPUs (AMD EPYC).", "anneals by molecular dynamics, and relaxations with a learned potential, and not DFT (117 atoms): 127 s on one shared H100.", "relaxations with a learned potential, and not DFT (117 atoms): 2 s on one shared H100.", "rev-vdW-DF2 relaxation of a slab in our DFT code, 5 runs (117 atoms): 136 to 498 s each on 16 vCPUs (AMD EPYC, Intel Xeon).", "rev-vdW-DF2 single point on a slab in our DFT code, with a search for lower electronic states, 4 runs (117 to 125 atoms): 24 to 427 s each on 16 vCPUs (AMD EPYC, Intel Xeon).", "a search for a fragment's poses with the learned potential PET-MAD (80 atoms): 400 s on 16 vCPUs (AMD EPYC).", "a search for a step's saddles with the learned potential PET-MAD, 2 runs (80 to 125 atoms): 643 to 1,660 s each on 16 vCPUs (AMD EPYC).", "a search for a fragment's poses among spectators with the learned potential PET-MAD (125 atoms): 1,726 s on 16 vCPUs (AMD EPYC).", "rev-vdW-DF2 search for a saddle and its ends in our DFT code, with the learned potential PET-MAD choosing the steps (125 atoms): 840 s on 16 vCPUs (AMD EPYC).", "r²SCAN+rVV10 single point on a slab in our DFT code, with a search for lower electronic states, 2 runs (117 to 125 atoms): 216 to 289 s each on 16 vCPUs (AMD EPYC, Intel Xeon).", "optB88-vdW single point on a slab in our DFT code, with a search for lower electronic states, 2 runs (117 to 125 atoms): 108 to 151 s each on 16 vCPUs (Intel Xeon).", "RPBE single point on a slab in our DFT code, with a search for lower electronic states, 2 runs (117 to 125 atoms): 59 to 63 s each on 16 vCPUs (AMD EPYC, Intel Xeon).", "rev-vdW-DF2 force constants of an adsorbate by finite differences in our DFT code, 2 runs (125 atoms): 446 to 1,617 s each on 16 vCPUs (Intel Xeon)."]}